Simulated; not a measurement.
{"formula": "Ti4Ga5Sn", "space_group": "P4/m", "property": "Bader charges", "method": {"name": "r²SCAN, with Bader's analysis of the density", "program": "our DFT code", "known_error": "In our tests on over 100 crystals, our DFT code's and VASP's mean charges of an element differed by 0.01 e in the median, and by about 0.3 e at most, in perchlorates, where our DFT code's match a calculation with all the electrons."}, "notes": ["Sites are numbered by element in the order of the structure's list, and are given only where an element's atoms differ by 0.05 e or more.", "A Bader charge is not an oxidation state: in a salt it's usually smaller, and in an alloy it also counts how the atoms share the space.", "Our own script averages the atoms' charges, and gives any maximum of the density on a bond between two like atoms of a non-metal or metalloid to those atoms.", "Electrons between the atoms, as in an electride, count as an atom's unless the density has a maximum there.", "The values leave out spin–orbit coupling."], "values": {"mean_charges_e": {"Ti": 1.05, "Ga": -0.66, "Sn": -0.89}, "charges_of_unlike_sites_e": {"Ga1": -0.49, "Ga2": -0.71}, "mean_basin_volumes_Å3": {"Ti": 11.9, "Ga": 18.1, "Sn": 24.0}}, "structure": {"cell": {"a": 6.362, "c": 4.01}, "sites": [["Ti", "4j", 0.1895, 0.3661, 0], ["Ga", "1a", 0, 0, 0], ["Ga", "4k", 0.0953, 0.6863, 0.5], ["Sn", "1d", 0.5, 0.5, 0.5]], "relaxed_in": "r²SCAN", "starting_structure": "a calculated one, made by putting other elements into a structure from the Materials Project or the Crystallography Open Database and relaxing it with the learned potential PET-OMat"}, "ground_state": {"method": "r²SCAN", "program": "our DFT code", "energy_above_hull_meV_per_atom": 33, "magnetic_order": "none"}, "run_times": {"this_property": ["Our DFT code, r²SCAN single point with Bader charges (10 atoms, 512 k-points): 33 s on 4 vCPUs (AMD EPYC)."]}}